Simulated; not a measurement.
{"formula": "Mg5HfPd4", "space_group": "P4/mmm", "property": "orbital make-up of the electronic states", "method": {"name": "r²SCAN, with Löwdin's projections of the states", "program": "our DFT code", "known_error": "In our tests on 61 crystals, our DFT code and VASP agreed within 0.05 eV on a centre and 1 point on a share nine times in ten, but another choice of orbitals often changes a share by 10 to 60% of itself, and typically moves a centre by 0.1 eV, or by 0.3 for an early metal's d and 0.7 for a metal's p."}, "notes": ["Our DFT code projects the states on free atoms' orbitals, made orthogonal by Löwdin's method, and our own script averages over energy, so counts and shares are approximate.", "The values leave out spin–orbit coupling."], "caution": "Some of these results are doubtful; see the notes after them.", "values": {"filled_shells": null, "shares_at_the_fermi_level_percent": null}, "structure": {"cell": {"a": 3.094, "c": 17.669}, "sites": [["Mg", "1a", 0, 0, 0], ["Mg", "2g", 0, 0, 0.1859], ["Mg", "2g", 0, 0, 0.37], ["Hf", "1d", 0.5, 0.5, 0.5], ["Pd", "2h", 0.5, 0.5, 0.0931], ["Pd", "2h", 0.5, 0.5, 0.2778]], "relaxed_in": "r²SCAN", "starting_structure": "a calculated one from the Alexandria database"}, "ground_state": {"method": "r²SCAN", "program": "our DFT code", "energy_above_hull_meV_per_atom": 75, "magnetic_order": "antiferromagnetic"}, "notes_on_the_results": {"notes": ["A run for this analysis departs from the ground state's: a moment differs by 0.38 μB. So one of the two isn't converged, or they are in different states. For that reason its figures, which follow, don't count as the crystal's values. Filled states per atom, of the shells that this analysis covers, with their centre, and in brackets their mean energies around the 10% and the 90% mark: Hf 5d, 3.4 electrons at −1.16 eV (−3.11 to −0.16); Pd 4d, 9.7 electrons at −3.24 eV (−4.45 to −2.16). Energies are from the Fermi level, and states are counted down to −12 eV, or −17 for Hf 5d. A shell may have gaps between its marks, and a little weight in a distant band can pull either one far out.", "A run for this analysis departs from the ground state's: a moment differs by 0.38 μB. So one of the two isn't converged, or they are in different states. For that reason its figures, which follow, don't count as the crystal's values. States at the Fermi level, per eV and per atom of each element: Hf 5d 1.570 and Pd 4d 0.157. So the states there are 38% Hf 5d, 15% Pd 4d and 47% in other orbitals. All the states, of both spins, per eV and atom: 0.414 at the Fermi level. Below it they average 0.505 over 0.3 eV and 0.393 over 1.5 eV, and above it 0.451 and 0.381. Within 1.5 eV of the Fermi level, and averaged over about 0.1 eV, that density is highest (0.56) at −0.40 eV, and stays above half of that from −1.08 to +1.18 eV. It is lowest (0.27) at +1.25 eV.", "The remaining notes are on the crystal's structure and ground state.", "DFT often gives a metal weak moments that the real one lacks, so this one's may not be real.", "In its magnetic order, a distortion strains the crystal by up to 0.4% and shifts atoms by up to 0.02 Å, which is averaged out in the structure that is given."]}, "run_times": {"this_property": ["Our DFT code, r²SCAN single point with density of states, 4 runs (40 atoms, 504-point k-mesh for the density of states, spin-polarised): from 5.5 min (99 k-points) to 11 min (255 k-points) on 16 vCPUs (AMD EPYC), summing to 32 min."]}}